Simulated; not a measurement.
{"what": "the N 1s, Hf 4f, Ti 2p and O 1s XPS lines at a defect", "defect": "N in place of O", "place": "1.5 Å from the electrode's outer plane at interface 1", "stack": "orthorhombic Hf₀.₅Zr₀.₅O₂ between TiN(111) electrodes with 5.6 more O per nm²", "series": ["XPS lines: N in place of O, in a stack of orthorhombic Hf₀.₅Zr₀.₅O₂ between TiN(111) electrodes with 5.6 more O per nm², by its depth", "XPS lines: Impurities in place of O at interface 1, in a stack of orthorhombic Hf₀.₅Zr₀.₅O₂ between TiN(111) electrodes with 5.6 more O per nm², by the element", "XPS lines: N in place of O at the interface, for orthorhombic Hf₀.₅Zr₀.₅O₂ between electrodes, by the electrode"], "model": "The clean cell has 374 atoms and an area of 160 Å², with sides of 15.2 and 10.5 Å. It repeats the electrode and the oxide with no vacuum, so it's a shorted capacitor with two interfaces, whose outer planes of metal are 18.1 Å apart. The electrode is 7 atomic planes of rock-salt TiN(111), ending in Ti. It's strained by +1.6% and +1.3% in the plane, to fit the oxide, which has r²SCAN's lattice. The oxide has 9 O atoms beyond its formula for each interface. Its interior is polarised across the layers, from interface 2 towards interface 1, and its planes of Hf and Zr alternate. From interface 1 to 2, its planes of 12 cations have 20, 24, 25, 24, 24, 24 and 21 O atoms before, between and after them. The oxide's first layer at interface 1 is polarised the other way, which makes a head-to-head wall about 5 Å in, with an extra O atom. The learned potential PET-MAD annealed its faces from 2200 K, with springs that kept the electrode whole and the layers from mixing. r²SCAN took the lowest of 3 such stacks, tried 14 local disturbances on it (none of the last round lowered it by over 0.06 eV), and relaxed its atoms and period. It is one model, and a real interface has many structures. The Zr atoms at the head-to-head wall can trap electrons, which then count in the charge state of a defect beside them.", "method": "XPS binding energies by ΔSCF in VASP 6.6.1, with plane waves to 420 eV and PAW potentials, in the meta-GGA r²SCAN, the meta-GGA LAK and the GGA PBEsol, each self-consistent. A binding energy is the total energy with one core electron taken from one atom, less the ground state's, with the atoms held. The valence electrons relax about the hole. The hole is spherical and has no spin, and the other core electrons are frozen, so there are no multiplets, spin–orbit splittings, satellites or widths. The structures were relaxed beforehand in our DFT code's r²SCAN. The runs have the one k-point (¼, ¼, 0), 0.2 eV of Gaussian smearing and no spin. The electron goes to the Fermi level, so the cell stays neutral. The hole's periodic images are removed by this study's own model of a Gaussian charge between grounded plates, with the oxide's calculated optical permittivity. The metal's electrons screen the hole, partly on its own atom, whose gain is counted in the bands within about 1 eV of the Fermi level. Holes are made only in the metal and within about 5.5 Å of it, since in so small a cell a further one and its images can pull the oxide's conduction band down to the Fermi level. The defect has the lowest form that a search found near its site, from starts that were built by rule or proposed by learned potentials. It's named as it was built, and its bonds show what it became. Only a few of the added and near atoms have a hole. Most near ones were picked for a bond to an added atom or for the largest change of their potential in our DFT code, so they aren't typical. The Fermi level sets its charge. Its own images are removed by that model too, with the static permittivity and a charge that is fitted to the far atoms' levels. The PAW files are Hf_sv_GW, N, O, Ti_sv and Zr_sv. Where mixing didn't settle, a run went on by direct minimisation, and any error from FEXCP is that first try's.", "known_errors": "Against measurements, this study's HSE06 values (r²SCAN's at metals) were off on average by 0.32 eV (28.4%) in 55 shifts of atoms at interfaces or defects (with the right sign in 50 of the 51 of 0.3 eV or more), 0.33 eV (12.1%) in 16 shifts between layers (with the right sign in 16 of the 16 of 0.3 eV or more) and 0.42 eV (42% of a typical shift of 1 eV) in 38 lines counted from another element's or from a metal's Fermi level. Our marks are 25% with nine right signs in ten for each of the first two groups, and 0.5 eV for the third. By those, the first misses. Without GeO₂'s values, whose miss led us to change Ge's PAW file, the first group was 0.29 eV (26.6%) off, and the first misses. 49 more measured values have no calculated one. A measured peak's assignment to a bonding is itself often inferred, and some were measured on another shell, as Ga's and Ge's 3d. Of the shifts in the first two groups, O's 12 were 0.50 eV (32.1%) off. As a test of the frozen core, HSE06's shifts between gas molecules were set against all-electron ΔSCF in PySCF: N 1s was, on average over 5 shifts, 0.07 eV (2%) off; Hf 4f was, on average over 3 shifts, 0.29 eV (21%) too large; Ti 2p was, in one shift, 0.29 eV (7%) too large; O 1s was, on average over 15 shifts, 0.02 eV (1%) off. The oxide's binding energies include this model's interface dipole, and are probably too high: against 18 measurements, such stacks' barriers for electrons in our DFT code's HSE06 were 0.8 eV off on average (25%) with oxidised interfaces and 1.3 eV (42%) with stoichiometric ones, mostly too low. In r²SCAN, in two stacks on Ru, a 4 × 4 mesh of k-points lowered the metal's line by 0.12 to 0.13 eV, which can be most of a metal atom's shift, and six of the oxide's by up to 0.06 eV (6% of a shift of 1 eV). In four stacks, twice the area moved eight of the oxide's lines by −0.07 to +0.12 eV. It raised most those whose hole draws part of an electron into the oxide, as happens where the barrier is low. ", "notes": ["The oxide's first layer at interface 1 is polarised the other way, which makes a head-to-head wall about 5 Å in, with an extra O atom. The Zr atoms at the head-to-head wall can trap electrons, which then count in the charge state of a defect beside them.", "No value is given where the hole and its periodic images pull an empty level of the oxide down to the Fermi level, and so draw electrons from the metal, which sudden photoemission need not do. That is so in r²SCAN, LAK and PBEsol for Hf299 in the clean stack, Hf303 in the clean stack, Hf308 in the clean stack, O186 in the clean stack, O174 in the clean stack and O175 in the clean stack, and in PBEsol for O175 with the defect.", "A hole within 3.5 Å of the metal can take much of an electron from it. Its value is then that of this well-screened state, which lies up to about 1 eV under the poorly screened one, may hold only part of the line's intensity, and doesn't count in a mean line. That is so in r²SCAN, LAK and PBEsol for Hf159 in the clean stack and Hf159 with the defect."], "conventions": "A shift is positive where the binding energy is higher, and counts from a layer's mean line in the clean stack: N 1s and Ti 2p from that of the electrode and Hf 4f and O 1s from that of the orthorhombic Hf₀.₅Zr₀.₅O₂. A mean line is that of the layer's regular inner atoms, with their mean initial state and the mean screening of up to three of them. In the oxide they are those 3 to 5.5 Å from the metal, which screens them more than it would a thick film, and so unevenly that this zero is uncertain by a few tenths of an eV. A shift's initial-state part is that of the core's Kohn–Sham level in the ground state, and its final-state part is the rest, which comes from how the hole is screened. Each binding energy is calculated as a difference from the same line in a gas, and put on an absolute scale by the measured N 1s at 405.56 eV in NH₃ (as given in Huang, J. Chem. Theory Comput., 20, 7990, 2024), Ti 2p₃/₂ at 465.4 eV in TiCl₄ (as given in Kahk, Faraday Discuss., 236, 364, 2022) and O 1s at 539.9 eV in H₂O (as given in Huang, J. Chem. Theory Comput., 20, 7990, 2024). A shift uses no measured value. Bader charges are our DFT code's, in r²SCAN, without the hole. Atoms keep their numbers in the clean stack. A depth counts from the plane that divides two layers, which an interface's own atoms can lie on either side of. Added atoms follow the last. A change is an atom's binding energy with the defect, less its own in the clean stack. Places in Å count from the defect's centre, with z across the layers.", "mean_lines_of_the_clean_stack": [{"line": "Ti 2p", "layer": "electrode", "inner_atoms": 40, "of_which_a_hole_counts_in_the_mean": 1, "shift_eV": "the zero", "Ti 2p₃/₂ binding energy from the Fermi level, eV": {"r²SCAN": 455.15, "LAK": 455.02, "PBEsol": 455.59}, "standard_deviation_of_their_initial_state_shifts_in_PBEsol_eV": 0.03}, {"line": "N 1s", "layer": "electrode", "inner_atoms": 20, "of_which_a_hole_counts_in_the_mean": 1, "shift_eV": "the zero", "N 1s binding energy from the Fermi level, eV": {"r²SCAN": 396.98, "LAK": 396.9, "PBEsol": 397.24}, "standard_deviation_of_their_initial_state_shifts_in_PBEsol_eV": 0.02}, {"line": "Hf 4f", "layer": "orthorhombic Hf₀.₅Zr₀.₅O₂", "inner_atoms": 12, "of_which_a_hole_counts_in_the_mean": 0, "shift_eV": "the zero", "standard_deviation_of_their_initial_state_shifts_in_PBEsol_eV": 0.11}, {"line": "O 1s", "layer": "orthorhombic Hf₀.₅Zr₀.₅O₂", "inner_atoms": 49, "of_which_a_hole_counts_in_the_mean": 1, "shift_eV": "the zero", "O 1s binding energy from the Fermi level, eV": {"r²SCAN": 531.78, "LAK": 531.75, "PBEsol": 531.77}, "standard_deviation_of_their_initial_state_shifts_in_PBEsol_eV": 0.37, "part of the line that is screening by the other layers, in the continuum model, eV": -0.31}], "the_same_atoms_in_the_clean_stack": [{"atom": "Hf159", "place": "2.8 Å into the orthorhombic Hf₀.₅Zr₀.₅O₂ from the electrode's outer plane at interface 1", "bonds_angstrom": {"O172": 1.995, "O175": 2.092, "O146": 2.1, "O182": 2.169, "O181": 2.212, "O357": 2.218, "O360": 2.352}, "bader_charge": 2.67, "Hf 4f binding energy from the Fermi level, less that of gaseous HfF₄ from the vacuum, eV": {"r²SCAN": -8.12, "LAK": -7.96, "PBEsol": -8.15}, "its_gain_of_electrons_with_the_hole_in_r²SCAN": 0.7}, {"atom": "Ti127", "place": "in the electrode's outer plane at interface 1", "bonds_angstrom": {"N107": 2.048, "N102": 2.066, "N106": 2.086, "O361": 2.131, "O146": 2.156, "O145": 2.179}, "bader_charge": 1.77, "Ti 2p shift, eV": {"r²SCAN": -0.27, "LAK": -0.3, "PBEsol": -0.23}, "parts_of_PBEsol's_shift_eV": {"initial_state": -0.04, "final_state": -0.19}, "Ti 2p₃/₂ binding energy from the Fermi level, eV": {"r²SCAN": 454.88, "LAK": 454.72, "PBEsol": 455.37}}, {"atom": "O175", "place": "3.9 Å into the orthorhombic Hf₀.₅Zr₀.₅O₂ from the electrode's outer plane at interface 1", "bonds_angstrom": {"Hf161": 1.996, "Hf159": 2.092, "Zr193": 2.135}, "bond_angles_degrees": [112, 116, 124], "bader_charge": -1.34}], "with_the_defect": [{"place": "1.5 Å outside the electrode's outer plane at interface 1", "new_bonds_angstrom": {"Ti127–N375": 2.08, "Ti128–N375": 2.26, "Ti131–N375": 2.23, "Hf157–N375": 2.25, "Hf159–N375": 2.09}, "atoms_with_a_hole": [{"atom": "N375", "which": "added", "place": "1.5 Å outside the electrode's outer plane at interface 1", "bonds_angstrom": {"Ti127": 2.076, "Hf159": 2.086, "Ti131": 2.233, "Hf157": 2.25, "Ti128": 2.257}, "bader_charge": -1.84, "N 1s shift, eV": {"r²SCAN": 0.27, "LAK": 0.29, "PBEsol": 0.19}, "parts_of_PBEsol's_shift_eV": {"initial_state": -0.05, "final_state": 0.24}, "N 1s binding energy from the Fermi level, eV": {"r²SCAN": 397.24, "LAK": 397.19, "PBEsol": 397.43}}, {"atom": "Hf159", "which": "bonded to the added N", "place": "2.8 Å into the orthorhombic Hf₀.₅Zr₀.₅O₂ from the electrode's outer plane at interface 1", "bonds_angstrom": {"O172": 2.047, "N375": 2.086, "O175": 2.112, "O182": 2.172, "O181": 2.213, "O357": 2.245, "O360": 2.428}, "bader_charge": 2.6, "Hf 4f binding energy from the Fermi level, less that of gaseous HfF₄ from the vacuum, eV": {"r²SCAN": -8.56, "LAK": -8.4, "PBEsol": -8.56}, "its_gain_of_electrons_with_the_hole_in_r²SCAN": 0.54, "change_eV": {"r²SCAN": -0.44, "LAK": -0.44, "PBEsol": -0.41}, "parts_of_PBEsol's_change_eV": {"initial_state": -0.44, "final_state": 0.03}}, {"atom": "Ti127", "which": "bonded to the added N", "place": "in the electrode's outer plane at interface 1", "bonds_angstrom": {"N107": 2.049, "N375": 2.076, "N106": 2.079, "N102": 2.132, "O361": 2.141, "O145": 2.212}, "bader_charge": 1.78, "Ti 2p shift, eV": {"r²SCAN": -0.3, "LAK": -0.31, "PBEsol": -0.26}, "parts_of_PBEsol's_shift_eV": {"initial_state": -0.17, "final_state": -0.09}, "Ti 2p₃/₂ binding energy from the Fermi level, eV": {"r²SCAN": 454.86, "LAK": 454.71, "PBEsol": 455.33}, "change_eV": {"r²SCAN": -0.02, "LAK": -0.01, "PBEsol": -0.04}, "parts_of_PBEsol's_change_eV": {"initial_state": -0.13, "final_state": 0.09}}, {"atom": "O175", "which": "3.3 Å from the defect's centre", "place": "3.9 Å into the orthorhombic Hf₀.₅Zr₀.₅O₂ from the electrode's outer plane at interface 1", "bonds_angstrom": {"Hf161": 1.989, "Hf159": 2.112, "Zr193": 2.143, "Zr198": 2.816}, "bader_charge": -1.34, "O 1s shift, eV": {"r²SCAN": -0.32, "LAK": -0.3}, "O 1s binding energy from the Fermi level, eV": {"r²SCAN": 531.46, "LAK": 531.45}, "its_gain_of_electrons_with_the_hole_in_r²SCAN": 0.0}], "near_atoms_angstrom": {"N375": [0.0, 0.0, 0.0], "Ti127": [-1.34, -0.67, -1.44], "Hf159": [1.3, 0.9, 1.36], "Ti131": [1.59, -0.76, -1.37], "Hf157": [-1.16, -1.27, 1.44], "Ti128": [0.1, 1.79, -1.37], "O182": [-0.07, 0.04, 2.81], "O361": [-1.4, -2.44, -0.25], "O145": [-2.96, 0.21, -0.21], "N106": [0.13, -1.65, -2.53], "O360": [3.07, -0.03, -0.02], "N107": [-1.38, 1.04, -2.57], "N111": [1.65, 0.98, -2.49], "O357": [1.84, 2.61, 0.01], "O359": [-1.4, 2.86, -0.24], "O148": [1.83, -2.67, 0.01], "O175": [2.19, -0.69, 2.44]}, "PBEsol's initial-state changes of the near atoms' lines, with no hole, eV": {"Ti127 2p": -0.13, "Hf159 4f": -0.44, "Ti131 2p": -0.02, "Hf157 4f": -0.21, "Ti128 2p": 0.0, "O182 1s": -0.12, "O361 1s": -0.09, "O145 1s": -0.11, "N106 1s": -0.04, "O360 1s": -0.07, "N107 1s": -0.03, "N111 1s": -0.01, "O357 1s": -0.12, "O359 1s": -0.08, "O148 1s": -0.09, "O175 1s": -0.11}}], "agreement_of_the_functionals_on_the_changes": {"margin": 0.1, "all methods": {"on_each_atom's_sign": {"agree": 1, "disagree": 0, "too_close_to_tell": 1}, "on_each_pair's_order": {"agree": 1, "disagree": 0}}, "LAK against r²SCAN": {"on_each_atom's_sign": {"agree": 1, "disagree": 0, "too_close_to_tell": 1}, "on_each_pair's_order": {"agree": 1, "disagree": 0}, "mean_difference": 0.005, "mean_absolute_difference_as_percent_of_the_mean_size": 2.2, "mean_absolute_difference_in_changes_between_atoms_as_percent_of_their_mean_size": 2.4}, "PBEsol against r²SCAN": {"on_each_atom's_sign": {"agree": 1, "disagree": 0, "too_close_to_tell": 1}, "on_each_pair's_order": {"agree": 1, "disagree": 0}, "mean_difference": 0.005, "mean_absolute_difference_as_percent_of_the_mean_size": 10.9, "mean_absolute_difference_in_changes_between_atoms_as_percent_of_their_mean_size": 11.9}}, "median minutes for one hole on 32 CPUs, with each functional starting from the last one's orbitals": {"PBEsol": 28.9, "r²SCAN": 23.5, "LAK": 22.5}, "run_times": ["single points of the ground state in VASP, in PBEsol, then r²SCAN, then LAK, 2 runs (374 atoms): 4,543 to 5,235 s each on 32 vCPUs (AMD EPYC).", "single points with a core hole in VASP, in PBEsol, then r²SCAN, then LAK, 15 runs (374 atoms): 2,903 to 10,112 s each on 32 vCPUs (AMD EPYC, Intel Xeon)."]}